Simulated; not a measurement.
{"formula": "NaSbS2", "space_group": "C2/c", "property": "relaxed structure and ground state", "method": {"name": "optB88-vdW", "program": "VASP 6.6.1", "in_general": "The crystal is relaxed with density functional theory in VASP, a plane-wave PAW code, using optB88-vdW, a nonlocal van der Waals functional, with spin. DFT starts from a learned potential's guess (PET-MAD or PET-OMat) where that lies near the starting structure, and from the starting structure too where the guess goes far. A few collinear magnetic orders are tried wherever a moment survives, and the relaxation keeps the starting symmetry unless such an order lowers it. All this is at 0 K, for perfectly ordered crystals, without zero-point energy, spin–orbit coupling or a Hubbard U. VASP gives the energies, forces and stresses, and our own optimiser moves the atoms and the cell, with the stress corrected for the finite cutoff.", "caveats": ["It was published in P-1, but has C2/c within 0.1 Å."]}, "values": {"volume_Å3_per_atom": 24.04, "density_g_per_cm3": 3.61, "formation_energy_eV_per_atom": -0.782, "band_gap_eV": 0.75, "least_direct_gap_eV": 0.87, "magnetic_order": "none"}, "structure": {"cell": {"a": 8.173, "b": 8.246, "c": 6.905, "beta": 124.27}, "sites": [["Na", "4e", 0, 0.1327, 0.25], ["Sb", "4e", 0, 0.6026, 0.25], ["S", "8f", 0.2266, 0.4047, 0.2407]], "relaxed_in": "optB88-vdW", "starting_structure": "a measured one from the Crystallography Open Database", "before_relaxation": {"space_group": "P-1", "cell": {"a": 5.825, "b": 5.828, "c": 6.833, "alpha": 113.46, "beta": 113.48, "gamma": 90.07}, "sites": [["Na", "2i", 0.1338, 0.3684, 0.2495], ["Sb", "2i", 0.3972, 0.1027, 0.75], ["S", "2i", 0.1907, 0.8681, 0.2594], ["S", "2i", 0.3681, 0.6909, 0.7601]]}}, "measured": ["Measured at an unlisted temperature, in space group P-1: a = 5.825 Å, b = 5.828 Å, c = 6.833 Å, α = 113.46°, β = 113.48° and γ = 90.07° (Zhurnal Strukturnoi Khimii 20, 148, 1979; COD 1530128). The relaxed volume is 0.3% larger. The relaxed crystal is more symmetric than the measured one: its cell's shape differs by strains of up to 1.1%, and its atoms are displaced by up to 0.07 Å."], "notes_on_the_results": {"notes": ["Relaxed NaSbS₂: space group C2/c, 8 atoms in the primitive cell, 24.04 Å³ per atom, 3.61 g/cm³", "The crystal began in space group P-1 with 8 atoms in the primitive cell, and ended within 0.03 Å of this higher symmetry.", "Neighbours: Na has 6 S (2 at 2.89 and 4 at 2.93 Å) [NaS₆ octahedron, angles 80 to 99°]. Sb has 6 S (2 at 2.50, 2 at 2.80 and 2 at 3.32 Å, the nearest two 98° apart). S has 3 Sb (1 at 2.50, 1 at 2.80 and 1 at 3.32 Å) and 3 Na (1 at 2.89 and 2 at 2.93 Å). The shortest Sb–Sb distance is 3.84 Å and Na–Sb 3.87 Å.", "Formation energy: −0.782 eV per atom, from bcc Na (space group Im-3m), rhombohedral Sb (space group R-3m) and orthorhombic S₈ (space group Fddd).", "Magnetism: no moments survive from a start with parallel spins.", "Band gap (optB88-vdW): 0.75 eV, indirect, from the zone-boundary point k = (0, 1, 0) to a point near k = (0.97, 0, −0.54). The least direct gap is 0.87 eV, at the zone-boundary point k = (0, 1, 0). Here k is in the reciprocal axes of the conventional cell."]}, "run_times": {"this_calculation": ["VASP, optB88-vdW single point (8 atoms, 3×3×3 k-mesh, spin-polarised, light settings): 55 s on 16 vCPUs (AMD EPYC).", "The learned potential PET-OMat, finite-difference Hessian to precondition DFT's relaxation, 2 runs (8 atoms): 11 to 12 s each on 4 vCPUs (AMD EPYC).", "VASP, optB88-vdW relaxation, 2 runs (8 atoms): 2.5 min (3×3×3 k-mesh, 6 steps) and 7.3 min (150 k-points, 5 steps) on 16 vCPUs.", "VASP, optB88-vdW single point with band energies (8 atoms, 128 k-points, bands at 221 k-points): 3.2 min on 16 vCPUs (AMD EPYC).", "Together these used 3.7 vCPU-hours."]}}